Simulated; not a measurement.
{"material": "amorphous SiO₂/largely crystalline HfO₂ with an oxide layer of 75% Lu and 25% Ga", "family": "dipole layers between amorphous silica and largely crystalline hafnia", "design": {"dopant": "Ga", "codopant": "Lu", "share": 75}, "added_cations_1e14_per_cm2": {"Ga": 1.81, "Lu": 5.44}, "method": "Learned potentials made this structure. NEP89 quenched the two films, and PET-MAD relaxed them, and then, with every mass set to 25 u, melted the middle of the stack at 5000 K, held it at 3200 K for 4.5 ps, cooled it to 1400 K in 9 ps and then to 100 K, and relaxed it. r²SCAN at 500 eV (PAW, Γ point, dipole correction) then relaxed it for up to 12 steps, towards 0.12 eV/Å. Atoms tagged 0 stayed where the potentials put them, and those tagged 2 moved as one body. The undoped stacks' and crystalline oxides' values were calculated beforehand in the DFT code, with the same PAW files. A threshold shift is the vacuum step of a blank, which is the same stack with a layer of HfO₂, less this stack's.", "check_against_measurements": "This method missed its check: for six elements, differences between mean shifts were 0.32 V off, where 0.25 was allowed and predicting no change gives 0.44. That supports a large change's direction, and not its size. The other quantities are unchecked. No measured shift was compared for Ga. No measured shift was compared for Lu.", "limits": "There is no silicon channel, gate metal or fixed charge, and the layer was put at the interface by hand. The potentials have no explicit long-range electrostatics. PET-MAD's energies favour large dipoles more than r²SCAN's do, so it probably exaggerates differences between layers. The slab's free faces can set its gap. The melt's height is fixed by an assumed volume for each oxide, which the added thickness mostly repeats.", "note": "This is one small glass. Its step scatters from glass to glass by 0.6 to 1.2 V, depending on the layer, so only the mean of many is a prediction. A state's shares are as the DFT code divides it among the atoms, and another division would give other shares.", "zero_of_the_shifts": "The blank only adds HfO₂ to HfO₂, which should shift nothing, yet its vacuum step lies 0.26 ± 0.05 V from that of the stack with no layer, for an unknown cause. So the zero of these shifts is unsure by about that much, and those from the blank were mostly more negative than the measured ones. This layer's mean shift is negative from the blank and positive from the stack with no layer, so the calculation doesn't show which way it moves a threshold.", "threshold_shift_of_all_cells_V": {"mean": -0.138, "standard_error": 0.07, "cells": 128, "mean_from_the_stack_with_no_layer": 0.127}, "r2SCAN": {"vacuum_step_hafnia_less_silica_eV": -1.243, "slab_gap_eV": 4.317, "highest_filled_state_shares": {"O": 0.91, "Si": 0.02, "Hf": 0.01, "Lu": 0.06, "Ga": 0.0}, "lowest_empty_state_shares": {"O": 0.39, "Si": 0.0, "Hf": 0.6, "Lu": 0.0, "Ga": 0.01}, "threshold_shift_V": -0.219, "largest_force_left_eV_per_angstrom": 0.187, "dopants": {"Ga": {"effective_coordination_number": 3.9, "oxygen_bond_angstrom": 1.84, "share_of_its_oxygens_on_Si": 0.14, "share_of_its_oxygens_on_Hf": 0.57}, "Lu": {"effective_coordination_number": 4.75, "oxygen_bond_angstrom": 2.185, "share_of_its_oxygens_on_Si": 0.38, "share_of_its_oxygens_on_Hf": 0.65}}, "Si_O_Si_bridges": 43, "oxygens_on_one_Si": 10, "O_O_bonds": 0}, "structure_from_the_learned_potentials": {"cell_angstrom": [10.5, 10.5, 29.0], "elements": "O Si O O O O O O O O O O O Si Si Si O O Si Si O O O O Si Si O Si Si O Si O Si O O O O Si O Si Si O O O Si O O O O O Si O O O O O O O Si O Si O Si O O Si Si Si Si O O O Hf O O Hf Hf O O O O O O O O O O O O Hf O O O Hf O Hf O O O O O O Hf O Hf O O Hf Hf Hf O O Hf O O O Hf Hf O O O O Hf O Hf Hf O Hf O Hf O Hf O O Hf Hf O O O Hf O O O Hf O O Lu Lu O O Lu O Ga O Ga O O O O O Lu O Lu Lu", "tags": "01100111000100001100110111110001100100111000001010010110000111100011001111121122222111212221111211212221112211212222112211212122112221122211121211111111111111111111", "positions_angstrom": [[9.02, 7.674, 6.081], [7.221, 7.375, 11.622], [3.453, 6.784, 10.673], [6.569, 7.898, 8.69], [5.704, 0.952, 7.732], [2.342, 8.609, 12.304], [6.561, 8.813, 12.19], [2.653, 1.854, 9.485], [7.184, 9.766, 6.143], [5.627, 4.313, 5.514], [6.888, 3.154, 7.399], [10.069, 4.798, 12.551], [9.786, 10.264, 6.04], [10.114, 6.482, 6.419], [3.222, 9.884, 6.361], [6.782, 3.162, 5.771], [7.602, 6.709, 13.025], [0.18, 10.081, 12.22], [4.653, 4.762, 6.78], [9.652, 3.538, 6.055], [6.182, 6.455, 10.654], [1.002, 6.017, 10.621], [3.261, 10.345, 7.913], [3.938, 3.097, 11.397], [5.911, 3.209, 14.096], [2.345, 6.117, 9.72], [1.832, 9.929, 10.187], [10.454, 0.009, 13.766], [9.175, 4.836, 8.677], [6.327, 1.685, 5.28], [5.993, 0.391, 6.208], [6.92, 10.086, 9.969], [1.752, 10.097, 11.793], [0.166, 2.249, 5.914], [3.303, 5.57, 6.356], [1.294, 9.932, 14.57], [5.41, 5.811, 7.746], [2.508, 6.942, 6.773], [5.524, 0.888, 11.713], [5.442, 2.471, 11.35], [7.726, 8.819, 9.344], [2.224, 7.022, 8.365], [3.272, 8.268, 6.28], [9.987, 6.098, 8.011], [8.67, 9.215, 6.571], [1.891, 0.118, 5.739], [8.364, 7.929, 10.566], [4.352, 3.371, 7.617], [5.877, 2.677, 9.788], [10.084, 5.055, 5.608], [0.534, 0.724, 6.443], [9.712, 4.24, 10.052], [1.067, 7.062, 6.061], [2.496, 0.818, 12.462], [6.314, 3.221, 12.468], [8.748, 9.251, 8.193], [8.274, 3.358, 5.199], [9.363, 3.619, 7.638], [5.638, 2.512, 8.205], [1.399, 3.443, 11.298], [5.877, 9.914, 11.204], [7.068, 2.313, 14.852], [0.289, 4.646, 11.164], [4.597, 10.316, 5.64], [0.81, 0.624, 8.072], [6.348, 6.304, 8.946], [2.705, 3.206, 10.358], [3.761, 7.938, 11.74], [2.168, 0.381, 8.962], [7.698, 5.417, 8.941], [9.111, 9.893, 14.358], [2.794, 4.566, 9.432], [0.068, 7.78, 18.394], [9.004, 6.548, 18.014], [7.071, 8.817, 20.173], [1.886, 0.832, 23.368], [2.102, 10.141, 19.756], [0.232, 8.722, 16.591], [3.635, 7.231, 23.8], [3.634, 10.038, 23.741], [7.133, 10.04, 23.748], [7.136, 1.981, 23.799], [3.635, 4.788, 23.746], [9.381, 1.814, 16.784], [7.141, 3.671, 20.116], [7.078, 6.15, 19.651], [8.875, 4.835, 21.792], [1.351, 0.922, 18.339], [8.884, 7.556, 21.984], [8.884, 0.834, 23.371], [5.384, 10.083, 21.787], [6.829, 0.65, 19.081], [5.396, 3.401, 18.073], [5.344, 9.923, 19.66], [0.105, 9.177, 20.015], [1.885, 6.083, 23.373], [1.843, 3.803, 17.84], [5.315, 8.706, 18.066], [8.874, 10.084, 21.786], [1.623, 4.185, 14.854], [7.133, 4.791, 23.754], [5.384, 4.835, 21.791], [5.386, 0.833, 23.372], [8.999, 3.925, 18.175], [5.348, 4.917, 19.471], [5.448, 6.194, 17.74], [3.635, 1.979, 23.798], [0.136, 3.419, 22.272], [8.998, 2.514, 15.026], [1.878, 5.087, 19.637], [1.883, 4.83, 21.79], [3.812, 0.741, 19.278], [3.637, 8.668, 22.27], [1.886, 2.304, 21.981], [5.385, 7.556, 21.987], [1.882, 10.079, 21.785], [3.721, 7.359, 17.648], [8.892, 5.206, 19.669], [0.133, 10.038, 23.738], [0.136, 7.231, 23.798], [3.639, 8.886, 20.253], [9.277, 1.478, 19.399], [0.136, 8.668, 22.268], [0.29, 3.66, 20.086], [7.135, 3.424, 22.275], [8.614, 10.157, 19.67], [7.136, 7.232, 23.801], [3.636, 3.42, 22.272], [3.589, 6.186, 19.406], [0.019, 2.545, 18.327], [0.137, 1.979, 23.797], [8.884, 6.085, 23.376], [5.387, 2.306, 21.986], [0.197, 6.289, 19.94], [7.091, 7.483, 18.038], [5.386, 6.084, 23.376], [8.885, 2.308, 21.984], [0.134, 4.789, 23.744], [8.683, 8.99, 18.102], [1.815, 10.11, 16.556], [3.542, 3.694, 20.042], [1.885, 7.553, 21.983], [2.1, 8.816, 18.286], [7.135, 8.673, 22.272], [3.276, 8.856, 16.072], [3.378, 6.292, 15.884], [3.516, 2.388, 18.01], [2.412, 7.796, 14.433], [0.011, 1.637, 13.969], [4.467, 9.148, 10.924], [6.016, 6.643, 14.434], [9.311, 4.382, 15.234], [0.104, 5.128, 14.212], [0.45, 6.887, 14.548], [2.032, 5.093, 16.387], [5.967, 4.692, 14.671], [2.674, 1.408, 16.149], [7.25, 7.507, 15.984], [4.283, 7.374, 13.182], [4.464, 2.564, 14.265], [2.493, 2.166, 14.11], [1.561, 6.331, 17.742], [7.366, 2.532, 18.327], [9.202, 8.042, 15.256]]}, "structure_after_r2SCAN": {"cell_angstrom": [10.5, 10.5, 29.0], "elements": "O Si O O O O O O O O O O O Si Si Si O O Si Si O O O O Si Si O Si Si O Si O Si O O O O Si O Si Si O O O Si O O O O O Si O O O O O O O Si O Si O Si O O Si Si Si Si O O O Hf O O Hf Hf O O O O O O O O O O O O Hf O O O Hf O Hf O O O O O O Hf O Hf O O Hf Hf Hf O O Hf O O O Hf Hf O O O O Hf O Hf Hf O Hf O Hf O Hf O O Hf Hf O O O Hf O O O Hf O O Lu Lu O O Lu O Ga O Ga O O O O O Lu O Lu Lu", "tags": "01100111000100001100110111110001100100111000001010010110000111100011001111121122222111212221111211212221112211212222112211212122112221122211121211111111111111111111", "positions_angstrom": [[9.02, 7.674, 6.081], [7.095, 7.356, 11.619], [3.368, 6.716, 10.7], [6.569, 7.898, 8.69], [5.704, 0.952, 7.732], [1.991, 8.558, 12.164], [6.358, 8.757, 12.147], [2.583, 1.841, 9.568], [7.184, 9.766, 6.143], [5.627, 4.313, 5.514], [6.888, 3.154, 7.399], [9.769, 5.016, 12.324], [9.786, 10.264, 6.04], [10.114, 6.482, 6.419], [3.222, 9.884, 6.361], [6.782, 3.162, 5.771], [7.392, 6.756, 13.088], [-0.212, 10.03, 11.826], [4.653, 4.762, 6.78], [9.652, 3.538, 6.055], [6.132, 6.403, 10.635], [0.909, 6.052, 10.549], [3.261, 10.345, 7.913], [3.911, 3.147, 11.379], [5.414, 3.081, 14.258], [2.28, 6.095, 9.698], [1.758, 9.85, 10.082], [9.914, 0.077, 13.309], [9.175, 4.836, 8.677], [6.327, 1.685, 5.28], [5.993, 0.391, 6.208], [6.816, 10.054, 9.967], [1.418, 10.041, 11.644], [0.166, 2.249, 5.914], [3.303, 5.57, 6.356], [0.5, 9.793, 14.267], [5.41, 5.811, 7.746], [2.508, 6.942, 6.773], [5.299, 0.809, 11.631], [5.355, 2.405, 11.377], [7.708, 8.832, 9.357], [2.224, 7.022, 8.365], [3.272, 8.268, 6.28], [9.987, 6.098, 8.011], [8.67, 9.215, 6.571], [1.891, 0.118, 5.739], [8.281, 7.938, 10.62], [4.352, 3.371, 7.617], [5.86, 2.65, 9.818], [10.084, 5.055, 5.608], [0.534, 0.724, 6.443], [9.781, 4.129, 9.962], [1.067, 7.062, 6.061], [2.078, 0.763, 12.39], [6.156, 2.916, 12.712], [8.748, 9.251, 8.193], [8.274, 3.358, 5.199], [9.363, 3.619, 7.638], [5.638, 2.512, 8.205], [1.38, 3.55, 11.431], [5.696, 9.848, 11.136], [6.388, 2.206, 15.308], [0.211, 4.696, 11.132], [4.597, 10.316, 5.64], [0.81, 0.624, 8.072], [6.348, 6.304, 8.946], [2.631, 3.222, 10.403], [3.484, 7.948, 11.721], [2.168, 0.381, 8.962], [7.698, 5.417, 8.941], [8.435, 10.239, 13.885], [2.679, 4.532, 9.412], [-0.806, 7.824, 18.129], [8.161, 6.53, 17.773], [6.205, 8.853, 19.869], [1.019, 0.866, 23.062], [1.264, 10.186, 19.476], [-0.704, 8.842, 16.34], [2.768, 7.265, 23.494], [2.768, 10.072, 23.435], [6.267, 10.074, 23.442], [6.27, 2.015, 23.493], [2.769, 4.823, 23.44], [9.295, 1.583, 16.221], [6.303, 3.684, 19.754], [6.257, 6.166, 19.401], [8.009, 4.869, 21.486], [0.597, 1.037, 18.133], [8.017, 7.591, 21.679], [8.018, 0.869, 23.065], [4.517, 10.117, 21.481], [5.965, 0.703, 18.759], [4.492, 3.476, 17.768], [4.496, 9.974, 19.359], [-0.752, 9.227, 19.746], [1.019, 6.117, 23.067], [1.008, 3.868, 17.578], [4.5, 8.782, 17.753], [8.008, 10.118, 21.48], [0.941, 4.226, 14.671], [6.266, 4.825, 23.448], [4.518, 4.869, 21.485], [4.52, 0.868, 23.066], [8.148, 3.879, 17.718], [4.514, 4.963, 19.179], [4.658, 6.279, 17.476], [2.768, 2.013, 23.492], [-0.731, 3.454, 21.967], [8.35, 2.11, 14.647], [1.018, 5.138, 19.362], [1.016, 4.865, 21.484], [2.988, 0.793, 19.058], [2.77, 8.703, 21.964], [1.019, 2.338, 21.675], [4.519, 7.59, 21.681], [1.016, 10.114, 21.479], [2.914, 7.458, 17.427], [8.05, 5.142, 19.322], [-0.734, 10.073, 23.432], [-0.731, 7.265, 23.492], [2.795, 8.896, 19.929], [8.391, 1.489, 18.855], [-0.731, 8.702, 21.962], [-0.614, 3.689, 19.759], [6.269, 3.458, 21.969], [7.753, 10.236, 19.39], [6.27, 7.267, 23.495], [2.769, 3.454, 21.966], [2.752, 6.213, 19.126], [-0.789, 2.593, 17.933], [-0.73, 2.014, 23.491], [8.017, 6.119, 23.07], [4.521, 2.341, 21.68], [-0.667, 6.312, 19.671], [6.302, 7.537, 17.831], [4.52, 6.118, 23.07], [8.019, 2.342, 21.678], [-0.733, 4.823, 23.438], [7.854, 9.002, 17.904], [0.883, 10.194, 16.292], [2.678, 3.724, 19.769], [1.018, 7.588, 21.677], [1.196, 8.892, 18.0], [6.268, 8.708, 21.966], [2.376, 8.909, 15.87], [2.629, 6.332, 15.702], [2.65, 2.406, 17.763], [1.719, 7.763, 14.261], [-0.463, 1.69, 13.457], [4.266, 9.103, 10.894], [5.546, 6.574, 14.33], [8.569, 3.989, 14.718], [-0.657, 5.072, 14.084], [-0.285, 6.831, 14.514], [1.242, 5.19, 16.177], [5.495, 4.62, 14.65], [1.892, 1.415, 15.869], [6.642, 7.653, 15.759], [3.891, 7.428, 13.197], [3.917, 2.558, 14.2], [1.89, 2.294, 13.898], [0.717, 6.407, 17.499], [6.428, 2.561, 17.862], [8.483, 8.215, 14.795]]}, "run_times": ["melt and quench of 2 cells with the learned potential PET-MAD, 64 runs (164 atoms): 2,304 to 6,166 s each on 4 vCPUs (AMD EPYC, Intel Xeon).", "r²SCAN relaxation, 128 runs (164 atoms): 111 to 1,505 s each on 16 vCPUs (AMD EPYC, Intel Xeon).", "HSE06 single point, 4 runs (164 atoms): 470 to 1,416 s each on 16 vCPUs (AMD EPYC, Intel Xeon)."]}